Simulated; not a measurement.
{"what": "The passage of one Co atom through graphene with no defect.", "series": ["Metals through graphene with no defect (the metal changes)", "Co through graphene with no defect, under biaxial tension (the strain changes)", "Co through openings in graphene (the opening changes)", "Co through sheets with no defect (the sheet changes)"], "method": "Plane-wave PAW DFT in our DFT code, with a smooth cutoff about 510 eV, Gaussian smearing of 0.05 eV, a dipole correction and a search for lower electronic states at each minimum and top. Structures, and every value that names no other method, are from r²SCAN+rVV10 on a shifted 2×2 k-mesh, at its own lattice constant. The values of HSE06+rVV10, rev-vdW-DF2, RPBE are single points at those structures, and not their own minima or saddles. HSE06's rVV10 has our DFT code's own fitted damping. RPBE has no dispersion. Each value under energies includes the change that r²SCAN+rVV10 gave on a shifted 4×4 k-mesh. The periodic cell is neutral, with one guest, and the sheet free-standing, with no substrate, metal film or field. Energies are static, with no zero-point or thermal terms, and with collinear spin and no spin–orbit coupling.", "search": "The learned potential PET-MAD-S 1.6 proposed the structures: it dropped the atom on up to ten spots of each face (or of one, where they're alike) and put it at 16 random places in the sheet, all within 2.3 Å of the cell's middle, and relaxed 10 ways through, of which 1 had its minima relaxed in DFT. The minima and tops given here were then relaxed in r²SCAN+rVV10, with every atom free and the cell fixed, the tops by a climbing elastic band. The atom was also dropped on any of the usual sites that those lacked in r²SCAN+rVV10 itself. The path is the lowest over all those hops, which may be joined through copies by symmetry. Hops that looked far lower than the highest weren't climbed. No path was tried on which the atom stays behind in place of one of the sheet's, so a lower route may exist. The landings and the path were chosen on the coarser k-mesh. In choosing the deepest minimum, one more within 0.15 eV of the lowest was also compared on the finer one.", "lab_check": "The barriers are unchecked, as we found no measured one for a metal's passage through a known opening. Against related measurements, mostly on supported sheets or bulk crystals, r²SCAN+rVV10 missed two of our marks. Taking a top under the free atom's energy plus 0.3 eV as passable, it gave 4 of 5 reported outcomes (3 of them inferred with DFT's help), but not the only one that was blocked, Au at bilayer silica. For K on graphene it gave a binding 46% (0.46 eV) stronger, and a height just over 7% lower, than those on graphite, against marks of 25% and 7%. It met our marks on 6 bond lengths in graphene's holes (1.2% off on average; 4 are EXAFS fits of N-doped carbon powders) and on adatoms' sites and magnetism (5 of 6 right, but not Co's site).", "known_errors": "The search can miss a lower path or minimum. A second one, with other random starts and twice the effort, moved 5 of 58 random cases' barriers by over 0.1 eV: one down by 0.4 eV (53%), and four up by 8 to 14%. Another learned potential led DFT to a barrier over 0.1 eV lower in 2 of 27 (by 4 to 5%), and to such a deeper minimum in 1 of 28 (by 7% of its binding). Cells about twice as large moved 10 barriers by 0.05 eV on average (1.5% of their mean, but 45% of the smallest), and their binding energies by up to 7%, though the cases that depend most on the k-mesh weren't among them. In 4 cases VASP, on the same structures, differed by up to 0.02 eV in the barrier (at most 8%) and up to 0.13 eV in the binding energy (29% of that one).", "definitions": "A minimum counts if the guest has pulled none of the sheet's atoms from its place, or else only where no other was found. A landing is the lowest such one that an atom dropped from that side relaxed into, which can lie within the sheet, or at which the proposed paths stopped at over 0.5 Å from the middle on that side, if the way from there has the same top. A barrier is the path's top over that landing, so it leaves out the energy to get away again afterwards. The binding energy is the free atom's and the empty sheet's, less that of the deepest minimum that counts, which needn't lie on the path. A height is over the sheet's middle plane, as that lies about the atom. The solid metal is hcp Co.", "empty_sheet": {"cell": "C72", "unstrained_lattice_constant_A": 2.455, "faces_are_alike": true, "widest_straight_channel_radius_to_the_nuclei_A": 1.42, "buckling_A": 0.02, "cell_moment_muB": {"r²SCAN+rVV10": 0.0, "HSE06+rVV10": 0.0, "rev-vdW-DF2": 0.0, "RPBE": 0.0}, "work_function_of_the_upper_face_eV": 4.26}, "free_atom_moment_muB": {"r²SCAN+rVV10": 3.0, "HSE06+rVV10": 3.0, "rev-vdW-DF2": 3.0, "RPBE": 3.0}, "outcome": "In r²SCAN+rVV10 the cell's moment is 3 μB at the upper landing and 1 at the top, so the barrier assumes that the spin changes freely on the way.", "energies": {"barrier_from_above_eV": {"r²SCAN+rVV10": 7.87, "HSE06+rVV10": 8.92, "rev-vdW-DF2": 6.99, "RPBE": 6.94}, "binding_energy_eV": {"r²SCAN+rVV10": 0.82, "HSE06+rVV10": 0.27, "rev-vdW-DF2": 0.78, "RPBE": 0.14}, "top_over_the_free_atom_eV": {"r²SCAN+rVV10": 7.04, "HSE06+rVV10": 8.65, "rev-vdW-DF2": 6.21, "RPBE": 6.8}, "deepest_minimum_over_the_solid_metal_eV": {"r²SCAN+rVV10": 4.07}, "top_over_the_solid_metal_eV": {"r²SCAN+rVV10": 11.94}}, "agreement": {"barrier_from_above": "The 4 functionals span 1.98 eV (25% of r²SCAN+rVV10's value), and agree on the sign.", "binding_energy": "The 4 functionals span 0.68 eV (83% of r²SCAN+rVV10's value), and agree on the sign.", "top_over_the_free_atom": "The 4 functionals span 2.44 eV (35% of r²SCAN+rVV10's value), and agree on the sign."}, "rates": {"about": "log₁₀ of the passages a second of an atom at the upper landing, by Arrhenius's law with an assumed, and not calculated, attempt frequency of 10¹³ per second. It leaves out getting away on the far side, and the atom's leaving by easier ways.", "at_100_C": {"r²SCAN+rVV10": -93.3, "HSE06+rVV10": -107.5, "rev-vdW-DF2": -81.4, "RPBE": -80.7, "spread_in_decades": 26.7}, "at_400_C": {"r²SCAN+rVV10": -45.9, "HSE06+rVV10": -53.8, "rev-vdW-DF2": -39.3, "RPBE": -39.0, "spread_in_decades": 14.8}}, "landing_from_above": {"height_A": 1.8, "nearest_neighbours_A": {"C": [2.28, 2.29, 2.29, 2.3, 2.3, 2.3]}, "guest_hirshfeld_moment_muB": 2.85, "guest_bader_charge_e": 0.26, "largest_move_of_a_sheet_atom_A": 0.02, "cell_moment_muB": {"r²SCAN+rVV10": 2.99, "HSE06+rVV10": 2.96, "rev-vdW-DF2": 2.12, "RPBE": 2.42}, "work_function_of_the_upper_face_eV": 4.12}, "top_of_the_path": {"height_A": -0.38, "nearest_neighbours_A": {"C": [1.82, 1.82, 1.82, 1.82, 1.97, 2.04]}, "guest_hirshfeld_moment_muB": 0.43, "guest_bader_charge_e": 0.85, "sheet_bonds_opened": ["C–C from 1.42 to 2.63 Å", "C–C from 1.42 to 2.63 Å"], "largest_move_of_a_sheet_atom_A": 1.17, "cell_moment_muB": {"r²SCAN+rVV10": 1.0, "HSE06+rVV10": 1.0, "rev-vdW-DF2": 1.0, "RPBE": 1.0}, "work_function_of_the_upper_face_eV": 4.58, "energy_of_bending_the_sheet_alone_eV": 13.4}, "path": {"about": "From above to below, in r²SCAN+rVV10, without the finer mesh. Energies count from the landing from above, and the images' include the smearing's entropy.", "steps": [{"minimum_eV": 0.0, "height_A": 1.8, "nearest_neighbours_A": {"C": [2.28, 2.29, 2.29, 2.3, 2.3, 2.3]}}, {"hop": "climbed", "top_eV": 7.85, "images_height_A": [1.8, 1.79, 1.73, 0.82, -0.38, -1.39, -1.51, -1.84, -1.8], "images_eV": [0.0, 0.0, 0.84, 7.26, 7.85, 2.85, 0.35, 0.02, 0.0], "images_cell_moment_muB": [3.0, 3.0, 2.9, 1.0, 1.0, 1.0, 1.0, 3.0, 3.0]}, {"minimum_eV": 0.0, "height_A": -1.8, "nearest_neighbours_A": {"C": [2.28, 2.29, 2.29, 2.3, 2.3, 2.3]}}]}, "structures": {"about": "Cartesian positions in Å, from r²SCAN+rVV10, of the guest and of 24 of the sheet's atoms about its way.", "cell": [[14.728, 0.0, 0.0], [-7.364, 12.755, 0.0], [0.0, 0.0, 14.0]], "empty": ["C 0.00 1.42 0.00", "C 1.23 0.71 0.01", "C -1.23 3.54 0.00", "C 0.00 2.83 0.00", "C 2.45 -2.83 0.00", "C 1.23 -0.71 0.01", "C 2.45 -1.42 0.01", "C 2.45 1.42 0.01", "C 3.68 0.71 0.01", "C 1.23 3.54 0.00", "C 2.45 2.83 0.01", "C 3.68 -0.71 0.01", "C -3.68 0.71 0.00", "C -2.45 -2.83 0.00", "C -1.23 -3.54 0.00", "C -3.68 -0.71 0.00", "C -2.45 -1.42 0.00", "C -2.45 1.42 0.00", "C -1.23 0.71 0.00", "C -2.45 2.83 -0.01", "C 0.00 -2.83 0.01", "C 1.23 -3.54 0.00", "C -1.23 -0.71 0.00", "C 0.00 -1.42 0.01"], "landing_from_above": ["Co -0.01 0.00 1.79", "C 0.00 1.42 0.00", "C 1.24 0.71 -0.01", "C -1.23 3.55 0.00", "C 0.00 2.85 0.00", "C 2.46 -2.84 0.00", "C 1.23 -0.71 0.00", "C 2.46 -1.42 0.00", "C 2.46 1.42 0.00", "C 3.69 0.71 0.00", "C 1.23 3.55 0.00", "C 2.46 2.84 0.00", "C 3.69 -0.71 0.00", "C -3.69 0.71 0.00", "C -2.46 -2.84 0.00", "C -1.23 -3.55 0.00", "C -3.68 -0.71 0.00", "C -2.46 -1.42 0.01", "C -2.46 1.42 -0.01", "C -1.24 0.71 -0.01", "C -2.46 2.84 0.00", "C 0.00 -2.85 -0.01", "C 1.23 -3.55 -0.01", "C -1.23 -0.71 0.01", "C 0.00 -1.43 -0.01"], "top_of_the_path": ["Co -0.20 0.12 -0.42", "C -0.15 1.48 0.79", "C 1.40 0.61 -1.15", "C -1.26 3.57 0.53", "C -0.03 2.84 0.49", "C 2.52 -2.88 -0.47", "C 1.45 -0.84 -1.14", "C 2.59 -1.49 -0.63", "C 2.48 1.37 -0.65", "C 3.73 0.69 -0.50", "C 1.21 3.49 0.07", "C 2.41 2.78 -0.28", "C 3.76 -0.74 -0.47", "C -3.76 0.74 0.61", "C -2.42 -2.79 0.07", "C -1.21 -3.48 -0.28", "C -3.73 -0.70 0.53", "C -2.47 -1.39 0.49", "C -2.59 1.50 0.76", "C -1.38 0.80 1.00", "C -2.52 2.89 0.61", "C 0.05 -2.83 -0.65", "C 1.27 -3.57 -0.50", "C -1.36 -0.61 0.79", "C 0.17 -1.51 -1.15"]}, "run_times": ["relaxation with r²SCAN+rVV10 in our DFT code (2 atoms): 4 s on 8 vCPUs (AMD EPYC).", "starting structures, relaxed by the learned potential PET-MAD-S 1.6 (72 atoms): 62 s on 4 vCPUs (AMD EPYC).", "r²SCAN+rVV10 relaxations in our DFT code, with searches for lower electronic states, 7 runs (72 to 73 atoms): 69 to 688 s each on 16 vCPUs (AMD EPYC).", "a search for resting places and paths, by the learned potential PET-MAD-S 1.6 (73 atoms): 471 s on 8 vCPUs (AMD EPYC).", "r²SCAN+rVV10 climbing elastic band in our DFT code, with a search for lower electronic states at its top (73 atoms): 1,929 s on 16 vCPUs (AMD EPYC).", "single points in our DFT code, with searches for lower electronic states, by r²SCAN+rVV10, rev-vdW-DF2, RPBE, 5 runs (1 to 73 atoms): 174 to 400 s each on 16 vCPUs (AMD EPYC).", "HSE06+rVV10 single point in our DFT code, started from r²SCAN+rVV10's, with searches for lower electronic states, 4 runs (1 to 73 atoms): 29 to 65 s each on one H200.", "single points in our DFT code, with searches for lower electronic states, by r²SCAN+rVV10 (72 atoms): 120 s on 16 vCPUs (AMD EPYC).", "r²SCAN+rVV10 relaxation of the solid metal in our DFT code (2 atoms): 12 s on 8 vCPUs (AMD EPYC)."]}